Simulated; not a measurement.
{"material": "amorphous Fe₇₄B₁₆Mo₁₀", "nominal_atomic_percent": {"B": 16.0, "Fe": 74.0, "Mo": 10.0}, "how_its_cells_were_made": "The learned potential PET-OMat-S 1.0 cooled 4 melts of about 100 atoms (starting temperature 2900 to 3200 K) at 79 to 88 K/ps, with its pressure corrected to DFT's, to 45% of their starting temperature, and then to 300 K in a few ps. VASP, in r²SCAN at one k-point, with collinear spin from a ferromagnetic start, then relaxed each glass's atoms and volume at 0 K. So fast a quench leaves more disorder than a real glass has, and the composition may really crystallise or unmix.", "cell": "Number 4 of 4. One cell's values scatter about the glass's.", "atoms_in_the_cell": {"B": 16, "Fe": 74, "Mo": 10}, "structure": {"method": "A learned potential's quench, relaxed in r²SCAN by VASP.", "cubic_cell_side_angstrom": 10.417, "positions_angstrom": {"B": [[6.78, 2.3, 4.36], [9.9, 0.62, 5.22], [1.24, 9.53, 3.23], [2.82, 4.45, 8.6], [7.95, 9.17, 8.04], [7.21, 6.07, 3.4], [2.16, 5.34, 2.88], [4.29, 8.2, 7.65], [0.31, 1.54, 8.59], [4.74, 1.66, 8.55], [1.18, 6.72, 3.35], [0.78, 8.29, 10.33], [7.76, 4.08, 9.35], [6.11, 8.52, 0.97], [9.02, 1.05, 1.79], [5.45, 6.9, 7.23]], "Fe": [[2.2, 4.09, 6.36], [7.46, 6.05, 9.78], [0.61, 0.95, 2.64], [2.04, 6.81, 1.25], [0.29, 1.7, 0.25], [5.45, 7.73, 9.39], [9.2, 6.33, 5.98], [0.66, 4.97, 4.44], [6.25, 3.51, 5.97], [0.35, 5.34, 1.82], [9.68, 9.77, 0.55], [0.87, 2.02, 6.66], [8.04, 5.07, 1.79], [0.31, 10.25, 7.06], [3.43, 4.26, 4.1], [7.81, 4.56, 7.23], [1.83, 3.17, 2.63], [6.73, 5.96, 5.55], [0.3, 8.14, 2.16], [9.12, 2.83, 8.37], [6.1, 9.07, 7.0], [7.25, 2.57, 2.2], [2.43, 2.14, 4.69], [7.82, 7.93, 2.08], [4.35, 3.4, 9.85], [2.59, 6.44, 5.01], [8.48, 1.33, 3.85], [7.23, 10.34, 1.37], [4.62, 9.95, 0.76], [8.53, 9.77, 6.17], [1.33, 10.19, 9.24], [9.23, 9.63, 3.31], [10.02, 4.06, 6.43], [6.64, 10.39, 4.83], [4.15, 7.75, 1.28], [6.1, 6.42, 1.38], [6.28, 4.04, 0.48], [4.03, 10.16, 8.78], [5.76, 1.1, 6.74], [5.08, 6.59, 3.59], [5.64, 0.98, 2.89], [9.47, 5.59, 8.41], [9.6, 4.28, 10.41], [4.6, 5.27, 5.84], [2.89, 8.32, 3.46], [3.15, 0.43, 2.91], [7.54, 7.2, 7.59], [2.84, 1.36, 0.7], [9.34, 6.48, 3.36], [5.58, 1.6, 0.28], [5.74, 5.11, 8.33], [1.98, 9.56, 1.15], [3.91, 5.8, 9.97], [3.94, 5.16, 1.82], [3.41, 6.26, 7.62], [4.31, 3.29, 7.27], [1.29, 6.11, 9.44], [8.31, 1.92, 6.23], [4.31, 2.78, 2.08], [0.07, 2.53, 4.57], [6.5, 0.14, 9.0], [7.67, 8.59, 9.97], [4.57, 7.82, 5.55], [3.23, 0.96, 6.76], [8.12, 1.97, 0.04], [0.76, 3.84, 8.54], [8.99, 0.4, 8.77], [4.2, 10.13, 4.97], [5.91, 4.26, 3.34], [6.59, 2.64, 8.48], [1.52, 0.05, 4.93], [4.73, 2.18, 4.75], [5.53, 8.93, 3.02], [1.02, 6.24, 6.96]], "Mo": [[9.7, 3.18, 2.27], [8.31, 4.12, 4.42], [2.04, 4.03, 0.36], [9.49, 6.94, 0.38], [2.47, 2.1, 8.8], [0.34, 8.07, 4.98], [7.55, 8.02, 4.65], [2.36, 8.72, 6.61], [2.76, 8.1, 9.33], [10.09, 8.18, 8.3]]}}, "density": {"method": "The volume that VASP's r²SCAN gave after the learned potential's quench.", "known_error": "Against 31 measured amorphous metals it was 3% high on average, and its root-mean-square error in a change was 9%.", "g_per_cm3": 7.73}}